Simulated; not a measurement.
{"material": "amorphous As₄₄Si₂₀Se₃₆", "nominal_atomic_percent": {"As": 44.0, "Se": 36.0, "Si": 20.0}, "how_its_cells_were_made": "A learned potential (a NEP) cooled 6 melts of about 100 atoms (starting temperature 1200 K) at 0.7 K/ps, under 0.3 GPa, and another, PET-MAD, annealed them. VASP, in r²SCAN+rVV10 without spin, then relaxed each glass's atoms and volume at 0 K. The melts were cooled under a load, which was chosen to bring six trial glasses near their measured densities. So fast a quench leaves more disorder than a real glass has, and the composition may really crystallise or unmix.", "cell": "Number 1 of 6. One cell's values scatter about the glass's.", "atoms_in_the_cell": {"As": 44, "Se": 36, "Si": 20}, "structure": {"method": "A learned potential's quench, last relaxed in r²SCAN+rVV10 by our DFT code.", "cubic_cell_side_angstrom": 14.21, "positions_angstrom": {"As": [[6.81, 14.07, 9.82], [4.42, 7.81, 1.77], [9.88, 4.12, 10.64], [11.83, 1.23, 2.43], [10.26, 3.32, 0.47], [1.27, 14.0, 11.83], [7.23, 1.72, 12.88], [3.22, 10.85, 13.29], [9.1, 11.66, 0.18], [0.09, 1.18, 2.52], [9.1, 4.75, 12.94], [6.79, 6.25, 4.76], [8.64, 13.56, 1.85], [3.08, 7.57, 7.44], [9.0, 1.17, 0.14], [9.0, 5.89, 7.37], [12.04, 5.24, 9.9], [11.56, 1.71, 12.02], [1.32, 2.1, 5.77], [12.0, 4.8, 7.51], [12.69, 0.4, 10.24], [8.45, 5.92, 9.79], [4.97, 4.93, 3.74], [0.72, 13.2, 1.48], [10.48, 7.23, 10.36], [4.73, 10.85, 7.65], [9.58, 1.72, 10.51], [11.08, 1.13, 8.51], [11.52, 12.34, 0.13], [0.92, 11.61, 11.24], [11.0, 13.12, 2.42], [3.3, 8.28, 5.03], [5.44, 8.46, 7.83], [6.88, 13.59, 12.22], [3.45, 13.29, 12.81], [0.6, 13.92, 8.29], [13.94, 0.07, 13.71], [2.13, 12.24, 9.14], [9.12, 12.56, 12.09], [4.65, 1.09, 10.11], [3.04, 6.49, 3.38], [11.89, 1.42, 4.9], [6.62, 5.27, 7.02], [0.38, 2.31, 0.32]], "Se": [[2.77, 2.1, 0.4], [6.43, 7.4, 12.34], [5.61, 3.4, 10.11], [7.41, 10.15, 10.43], [10.01, 4.28, 4.25], [13.72, 7.78, 8.93], [10.47, 8.24, 14.19], [14.12, 7.13, 5.27], [11.73, 10.62, 7.2], [3.35, 5.15, 7.36], [2.97, 7.58, 14.06], [12.87, 13.42, 5.22], [1.27, 10.52, 7.75], [5.98, 13.63, 5.23], [5.59, 10.64, 13.94], [13.69, 8.76, 1.85], [8.16, 11.89, 7.36], [6.68, 9.98, 4.36], [10.72, 8.5, 4.21], [7.38, 2.94, 6.82], [3.35, 1.91, 4.47], [3.7, 9.9, 11.1], [4.23, 0.92, 7.77], [9.61, 0.63, 5.24], [4.62, 13.47, 2.08], [12.88, 11.21, 10.49], [5.06, 4.52, 13.95], [7.95, 6.13, 1.53], [2.21, 12.52, 4.84], [1.87, 2.97, 9.84], [12.23, 5.67, 2.31], [8.89, 8.33, 7.33], [7.24, 2.58, 2.97], [3.04, 6.15, 10.95], [13.02, 2.45, 8.96], [12.98, 6.14, 12.98]], "Si": [[12.42, 7.26, 0.67], [4.42, 6.39, 12.79], [5.62, 8.23, 5.45], [11.01, 8.56, 6.48], [2.83, 14.05, 0.76], [3.92, 13.91, 4.21], [5.79, 9.57, 11.93], [8.54, 2.65, 4.89], [3.62, 4.43, 9.55], [8.81, 4.11, 2.26], [12.69, 7.55, 3.56], [5.65, 5.74, 1.6], [10.7, 6.55, 12.64], [13.41, 10.03, 8.61], [10.53, 14.11, 13.09], [6.53, 11.77, 9.01], [0.78, 13.98, 5.93], [2.06, 1.56, 8.02], [6.33, 11.5, 6.02], [12.63, 6.98, 7.07]]}}, "density": {"method": "The volume that VASP's r²SCAN+rVV10 gave after the learned potential's quench.", "known_error": "It was about 4% under the measured density in 32 chalcogenide glasses and films.", "g_per_cm3": 3.88}, "thermal_conductivity": {"method": "Calculated by the harmonic theory of Allen and Feldman, in r²SCAN+rVV10 without spin, by our plane-wave PAW DFT code. That relaxed the cell's atoms again at its volume, to 0.003 eV/Å, and found its force constants by perturbation theory, at 300 eV and Γ. They were interpolated to 4×4×4 wavevectors, with the long-ranged forces of the Born charges. A mode's diffusivity sums its couplings to the others by the heat flux, and we gave that sum's delta function a Gaussian's standard deviation of 0.5 meV, which is four spacings of the lower half of the modes. The modes have Bose–Einstein statistics, and the structure is frozen at every temperature. Anharmonicity, the long free paths of sound waves, any electrons' heat and a film's interfaces are left out.", "known_error": "It usually reads low, and it failed its check on changes. For about 35 chalcogenide glasses and films at room temperature, it gave a median of about 0.75 of the measured value, and 0.6 to 1.15 for eight in ten. Most bulk selenides read about 0.7, as did Ge₂Sb₂Te₅, the best-measured film, while one laboratory's films and two Te-rich glasses mostly read high. It followed the changes among bulk Ge–Ga–Se glasses, but among like tellurides it did worse than assuming none. Other temperatures are unchecked, and many such glasses soften or crystallise below 600 K.", "at_300_k_w_per_m_k": 0.151, "along_x_y_and_z_at_300_k_w_per_m_k": [0.111, 0.128, 0.213], "by_temperature_w_per_m_k": {"100 K": 0.131, "150 K": 0.141, "200 K": 0.146, "250 K": 0.149, "300 K": 0.151, "400 K": 0.152, "500 K": 0.153, "600 K": 0.154}}, "dielectric_response": {"method": "Perturbation theory in r²SCAN+rVV10 by our DFT code, on one shifted k-point, with the ions' part from the harmonic modes at Γ. One soft mode can dominate that part in a cell.", "known_error": "These weren't checked against measurements, and defect levels in a quenched cell's gap can inflate them. In 99 chalcogenide cells the electronic constant was a median 6% above that of a method in VASP, and the static one 9%.", "electronic_dielectric_constant": 7.39, "static_dielectric_constant": 9.21, "mean_born_charges_e": {"As": 0.14, "Se": -1.3, "Si": 2.05}}, "run_times": ["r²SCAN+rVV10 relaxation, perturbation theory with a field and Allen–Feldman sums in our DFT code (100 atoms): 870 s on 16 vCPUs (AMD EPYC)."]}